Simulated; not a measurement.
{"formula": "AgGaCr4S8", "space_group": "F-43m", "property": "surface energy and band edges", "of": {"face": "(2 1 1)", "terminations": ["GaS (out of AgGaCr2S3), with S at 0.23 Å, Cr2S2 at 1.07 Å, AgGaCrS3 (out of AgGaCr2S3) at 2.04 Å and S at 2.29 Å beneath it as cut", "Cr (out of AgGaCr2S3), with 2 S at 1.09 Å, AgCr2S2 (out of AgGaCr2S3) at 2.04 Å and Cr2S2 at 2.99 Å beneath it as cut"]}, "method": {"name": "r²SCAN on a slab", "program": "dft"}, "notes": ["The cut isn't flat, but goes round some atoms.", "The cut breaks 8.0 Cr–S (2.48 Å), 3.2 Ag–S (2.43 Å) and 1.6 Ga–S (2.32 Å) bonds per nm², for the two new faces together.", "The slab's two sides differ, so its energy and stress are their means, and any pair of numbers is in the order of the terminations.", "The slab is bare and stoichiometric. A learned potential (PET-OMat) chose its cut.", "The remaining notes are on the crystal's structure and ground state.", "r²SCAN can choose the wrong magnetic order, or give one to a crystal that really has none."], "caution": "Some of these results are doubtful; see the notes after them.", "values": {"mean_surface_energy_J_per_m2": null, "ionisation_energy_eV": null, "electron_affinity_eV": null}, "structure": {"cell": {"a": 10.099}, "sites": [["Ag", "4a", 0, 0, 0], ["Ga", "4c", 0.25, 0.25, 0.25], ["Cr", "16e", 0.6283, 0.6283, 0.6283], ["S", "16e", 0.3829, 0.3829, 0.3829], ["S", "16e", 0.8608, 0.8608, 0.8608]], "relaxed_in": "r²SCAN", "starting_structure": "a calculated one, made by putting other elements into a structure from the Materials Project or the Crystallography Open Database and relaxing it with the learned potential PET-OMat", "slab": {"atoms": 140, "thickness_A": 20.6, "surface_cell": {"a": 7.15, "b": 17.49, "gamma": 90.0}}}, "ground_state": {"method": "r²SCAN", "program": "dft", "energy_above_hull_meV_per_atom": 0, "magnetic_order": "antiferromagnetic"}, "notes_on_the_results": {"notes": ["As cut, the slab has an electric field inside, from a polar cut or from charge that passes between its sides, and it wasn't relaxed. Another termination of this face needn't have one. Such a field tilts a slab's levels, and makes its energy depend on its thickness. So its figures are unreliable, and none is given as a value.", "The remaining notes are on the crystal's structure and ground state.", "In its magnetic order, a distortion strains the crystal by up to 0.2%, which is averaged out in the structure that is given.", "Without a U, the gap in r²SCAN of a compound with moments on an open d shell can be several times too narrow."], "on_the_method": {"known_error": "None applies, since it gives no value."}}, "run_times": {"this_property": ["The learned potential PET-OMat, first guess at the structure, which DFT may not use (28 atoms): 7 s on 4 vCPUs (AMD EPYC).", "The learned potential PET-OMat, screening and relaxations of candidate slabs, 8 runs: from 17 s (at most 96 atoms) to 3.6 min (at most 200 atoms, 1 face) on 16 vCPUs, summing to 18 min.", "r²SCAN single point, 13 runs (spin-polarised): from 32 s (56 atoms, 6 k-points, cell with vacuum) to 6.7 min (84 atoms, 40 k-points, cell with vacuum) on 16 vCPUs (AMD EPYC), summing to 46 min.", "r²SCAN single point, 5 runs (28 atoms, spin-polarised): from 36 s (3×3×3 k-mesh) to 76 s (36 k-points) on 4 vCPUs (AMD EPYC), summing to 5.0 min.", "r²SCAN single point, 4 runs (spin-polarised, cell with vacuum): from 11 min (140 atoms, 30 k-points) to 15 min (140 atoms, 32 k-points) on 32 vCPUs (Intel Xeon), summing to 52 min.", "r²SCAN single point (28 atoms, 448 k-points, spin-polarised): 8.9 min on 4 vCPUs (Intel Xeon Platinum 8259CL).", "r²SCAN single point, 2 runs (28 atoms, spin-polarised): 29 s (60 k-points) and 2.4 min (480 k-points) on 16 vCPUs (AMD EPYC).", "r²SCAN single point (28 atoms, 512 k-points, spin-polarised): 8 s on one H100 GPU.", "r²SCAN relaxation in a fixed cell, 2 runs (spin-polarised, cell with vacuum, 5 steps): 76 s (56 atoms, 6 k-points) and 3.3 min (84 atoms, 12 k-points) on 16 vCPUs (AMD EPYC).", "r²SCAN single point with band energies (84 atoms, 12 k-points, bands at 14 k-points, spin-polarised, cell with vacuum): 2.9 min on 16 vCPUs (AMD EPYC).", "r²SCAN single point with band energies (28 atoms, 18 k-points, bands at 1 k-point, spin-polarised): 32 s on 4 vCPUs (AMD EPYC).", "HSE06 single point with band energies (28 atoms, 18 k-points, bands at 1 k-point, spin-polarised): 69 s on 16 vCPUs (AMD EPYC).", "HSE06 single point (56 atoms, 6 k-points, spin-polarised, cell with vacuum): 7.0 min on 16 vCPUs (AMD EPYC).", "Together these used 51 vCPU-hours and 8 s of an H100.", "These runs were for 7 cuts of its faces together."]}}